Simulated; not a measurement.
{"formula": "ScRhIrAl", "space_group": "F-43m", "property": "optical response and colour of a metal", "method": {"name": "r²SCAN", "program": "dft", "known_error": "In our tests on 21 metals, its reflectance near 633 nm missed the measured one by 4 percentage points in the median, but by 19 to 28 in copper, TiN and AuAl₂, and in an earlier test by 38 in VN."}, "notes": ["The spectrum is that of independent particles, without local fields or spin–orbit coupling. The free electrons' damping isn't calculated, but taken as 0.1 eV. The transitions between bands are smeared by 0.1 eV, and their lifetimes, which would smooth peaks and dips, are left out.", "A reflectance is a flat surface's at normal incidence, and the colour is that of its mirror reflection in daylight. They and ε are means over polarisations. The film is free-standing and has that mean ε, and the sunlight is AM1.5G. The sphere is far smaller than the wavelength, and a value for a range is a mean over photon energy. The dip is the lowest clear local minimum from 390 to 750 nm, and its place is only rough.", "The lowest plasmon is taken as the first energy at which ε₁ rises through zero with an ε₂ under 2, or under 5 if that zero is sharp. The strongest peak of energy loss can lie far higher. Over 8 eV ε₁ often grazes zero, so the plasmon can be many eV wide, and another zero could have counted. Its energy hasn't been tested against measurement."], "values": {"unscreened_plasma_energy_of_free_electrons_eV": 2.53, "lowest_plasmon_eV": 17.38, "interband_onset_eV": null, "reflectance_percent": {"450 nm": 38, "550 nm": 47, "633 nm": 59, "650 nm": 60}, "permittivity_at_633_nm": {"ε1": -6.2, "ε2": 17}, "dip_in_reflectance": {"wavelength_nm": 400, "reflectance_percent": 31}, "interband_ε2": {"0.5 eV": 68, "0.75 eV": 61, "1 eV": 48, "1.25 eV": 39, "1.5 eV": 32, "2 eV": 16, "3 eV": 9.1, "5 eV": 17}, "plasmonic_quality_−ε1/ε2_at_633_nm": 0.37, "colour_CIELAB": {"L*": 75, "a*": 9, "b*": 10, "C*": 14}, "sunlight_absorbed_by_an_opaque_piece_percent": 43, "daylight_through_a_10_nm_film_percent": 36, "absorption_of_a_small_sphere_in_water_um2_per_um3": {"400 to 700 nm": 19, "700 to 1350 nm": 4.3}, "mean_interband_ε2_from_800_to_2500_nm": 49}, "structure": {"cell": {"a": 6.194}, "sites": [["Sc", "4a", 0, 0, 0], ["Rh", "4c", 0.25, 0.25, 0.25], ["Ir", "4d", 0.75, 0.75, 0.75], ["Al", "4b", 0.5, 0.5, 0.5]], "relaxed_in": "r²SCAN", "starting_structure": "a calculated one from the Alexandria database"}, "ground_state": {"method": "r²SCAN", "program": "dft", "energy_above_hull_meV_per_atom": 13, "magnetic_order": "none"}, "notes_on_the_results": {"notes": ["The mean ε₁ first rises through zero at 0.24 eV, but with an ε₂ of 74 that is too damped to count as a plasmon. The lowest zero that is sharp, or has little loss, is the plasmon at 17.38 eV.", "Up to 8 eV, the mean ε₂ of the transitions between bands has local peaks of 70 at 0.6 eV and 17 at 5.0 eV. It is already over 1 at 0.3 eV, the lowest energy that is looked at, so no onset is given. A clear window, in which it stays under 1 just above the plasmon, is looked for only where the plasmon lies under 5 eV.", "Between 0.5 and 5 eV, a small sphere of it in water absorbs with its most prominent peak at 3.00 eV, where its cross-section for each volume is 25 μm² per μm³ and ε is 2.4 + 9.1i. The sphere's plasmon needs ε₁ near −3.5 and a small ε₂."]}, "run_times": {"this_property": ["r²SCAN single point with independent-particle optics (4 atoms, 1,024 k-points, 59 bands, k·p interpolation between the k-points): 25 s on 4 vCPUs (AMD EPYC)."]}}